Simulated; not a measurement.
{"formula": "LaPtGe", "space_group": "P-6m2", "property": "optical response and colour of a metal", "method": {"name": "r²SCAN", "program": "dft", "known_error": "In our tests on 21 metals, its reflectance near 633 nm missed the measured one by 4 percentage points in the median, but by 19 to 28 in copper, TiN and AuAl₂, and in an earlier test by 38 in VN."}, "notes": ["The spectrum is that of independent particles, without local fields or spin–orbit coupling. The free electrons' damping isn't calculated, but taken as 0.1 eV. The transitions between bands are smeared by 0.1 eV, and their lifetimes, which would smooth peaks and dips, are left out.", "A reflectance is a flat surface's at normal incidence, and the colour is that of its mirror reflection in daylight. They and ε are means over polarisations. The film is free-standing and has that mean ε, and the sunlight is AM1.5G. The sphere is far smaller than the wavelength, and a value for a range is a mean over photon energy. The dip is the lowest clear local minimum from 390 to 750 nm, and its place is only rough.", "r²SCAN misplaces the f levels of La, so the transitions from or to them are unreliable.", "The lowest plasmon is taken as the first energy at which ε₁ rises through zero with an ε₂ under 2, or under 5 if that zero is sharp. The strongest peak of energy loss can lie far higher. Over 8 eV ε₁ often grazes zero, so the plasmon can be many eV wide, and another zero could have counted. Its energy hasn't been tested against measurement."], "caution": "The crystal's structure or ground state is in some doubt; see the notes after the results.", "structure": {"cell": {"a": 4.354, "c": 4.203}, "sites": [["La", "1a", 0, 0, 0], ["Pt", "1d", "1/3", "2/3", 0.5], ["Ge", "1f", "2/3", "1/3", 0.5]], "relaxed_in": "r²SCAN", "starting_structure": "a calculated one from the Alexandria database"}, "values": {"unscreened_plasma_energy_of_free_electrons_eV": 4.02, "least_unscreened_plasma_energy_over_polarisations_eV": 2.99, "polarisation_of_plasmon_and_onset": "across c", "lowest_plasmon_eV": 13.23, "interband_onset_eV": null, "reflectance_percent": {"450 nm": 37, "550 nm": 40, "633 nm": 54, "650 nm": 54}, "permittivity_at_633_nm": {"ε1": -5.9, "ε2": 10}, "dip_in_reflectance": {"wavelength_nm": 490, "reflectance_percent": 32}, "interband_ε2": {"0.5 eV": 21, "0.75 eV": 22, "1 eV": 38, "1.25 eV": 33, "1.5 eV": 19, "2 eV": 8.8, "3 eV": 11, "5 eV": 8.7}, "plasmonic_quality_−ε1/ε2_at_633_nm": 0.58, "colour_CIELAB": {"L*": 71, "a*": 11, "b*": 8, "C*": 14}, "sunlight_absorbed_by_an_opaque_piece_percent": 47, "daylight_through_a_10_nm_film_percent": 52, "width_of_hyperbolic_range_eV": 0.0, "absorption_of_a_small_sphere_in_water_um2_per_um3": {"400 to 700 nm": 20, "700 to 1350 nm": 5.8}, "mean_interband_ε2_from_800_to_2500_nm": 28}, "ground_state": {"method": "r²SCAN", "program": "dft", "energy_above_hull_meV_per_atom": 30, "magnetic_order": "none"}, "notes_on_the_results": {"notes": ["The free electrons' plasma energy is 4.02 eV (4.4 across c and 3.0 along c). The plasmon is given for light polarised across c, where the crystal conducts best. That polarisation's ε₁ first rises through zero at 0.75 eV, but with an ε₂ of 35 that is too damped to count as a plasmon. The lowest zero that is sharp, or has little loss, is the plasmon at 13.23 eV.", "Up to 8 eV, the mean ε₂ of the transitions between bands has local peaks of 52 at 1.1 eV and 11 at 3.0 eV. For light polarised across c, the ε₂ of the transitions between bands is already over 1 at 0.3 eV, the lowest energy that is looked at, so no onset is given. A clear window, in which it stays under 1 just above the plasmon, is looked for only where the plasmon lies under 5 eV.", "At 633 nm, by axis, ε is −10 + 12i across c and 3.0 + 6.3i along c. Depending on the polarisation, it reflects 67% across c and 28% along c, a contrast of 39 points.", "Between 0.5 and 5 eV, a small sphere of it in water absorbs with its most prominent peak at 2.27 eV, where its cross-section for each volume is 26 μm² per μm³ and ε is −3.0 + 7.0i for the polarisation that absorbs most. By 5 eV that cross-section has risen further, to 49. The sphere's plasmon needs ε₁ near −3.5 and a small ε₂.", "From 1.72 eV to 2.47 eV, ε₁ is negative for one polarisation and positive for another, and that is the widest of several such stretches. But to count as hyperbolic it has to be larger in size than ε₂ in both, and no such range is 0.05 eV wide. Within that stretch it comes nearest at 2.12 eV, where ε is −6.2 + 7.9i across c and 4.3 + 5.4i along c.", "The remaining notes are on the crystal's structure and ground state.", "The crystal lies 30 meV per atom above another structure of this formula, one from the Materials Project in space group I4_1md."]}, "run_times": {"this_property": ["r²SCAN single point with independent-particle optics (3 atoms, 10×10×10 k-mesh, 60 bands, k·p interpolation between the k-points): 35 s on 4 vCPUs (Intel Xeon)."]}}